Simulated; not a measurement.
{"formula": "CaBi6V4O20", "space_group": "P-1", "property": "orbital make-up of the electronic states", "method": {"name": "r²SCAN, with Löwdin's projections of the states", "program": "our DFT code", "known_error": "In our tests on 61 crystals, our DFT code and VASP agreed within 0.05 eV on a centre and 1 point on a share nine times in ten, but another choice of orbitals often changes a share by 10 to 60% of itself, and typically moves a centre by 0.1 eV, or by 0.3 for an early metal's d and 0.7 for a metal's p."}, "notes": ["Our DFT code projects the states on free atoms' orbitals, made orthogonal by Löwdin's method, and our own script averages over energy, so counts and shares are approximate.", "A shell's centre is the mean energy of the middle 80% of its filled states, over all its element's atoms, and its marks are the means around their 10% and 90% points. Its count includes its share of the bonds, so a formally empty shell has one too.", "What a shell has below the lowest energy that is counted, as in the 2s bands of N, O and F, is left out, so its count can be short.", "Energies are from the valence-band top, and states are counted down to −12 eV, or −17 for Bi 6s. A shell may have gaps between its marks, so its centre is a mean and needn't be a level. Weight in a distant band can pull a mark far out, and the centre too.", "The shares of the highest filled and the lowest empty state are means over any states that are degenerate with them. Those within 0.3 eV can differ, since a flatter band nearby can outweigh that state.", "The rest of the states lies in shells that aren't named, such as most elements' outer s, or in no orbital, as between the atoms. Most metals' empty p shells aren't projected on, so their neighbours' counts and shares take in part of that weight.", "The empty d shell of Ca is projected on for the shares, and not for the counts.", "The d shell of Ca is wide enough to take in part of the neighbours' states, so its weight in the filled states can be too high.", "These states are calculated without spin–orbit coupling, which would split Bi 6p.", "The remaining notes are on the crystal's structure and ground state.", "With spin–orbit coupling a gap in r²SCAN is usually too narrow, so it needn't be nearer the real one than the gap without."], "caution": "The crystal's structure or ground state is in some doubt; see the notes after the results.", "values": {"filled_shells": {"Bi 6s": {"electrons_per_atom": 1.7, "centre_eV": -7.9, "lower_mark_eV": -9.7, "upper_mark_eV": -0.9}, "Bi 6p": {"electrons_per_atom": 1.3, "centre_eV": -3.55, "lower_mark_eV": -4.8, "upper_mark_eV": -1.1}, "V 3d": {"electrons_per_atom": 3.0, "centre_eV": -3.37, "lower_mark_eV": -4.5, "upper_mark_eV": -1.9}, "O 2p": {"electrons_per_atom": 4.9, "centre_eV": -2.42, "lower_mark_eV": -4.5, "upper_mark_eV": -0.8}}, "shares_within_0.3_eV_of_the_valence_band_top_percent": {"O 2p": 75, "Bi 6s": 16, "Bi 6p": 5, "V 3d": 2, "the rest": 2}, "shares_within_0.3_eV_of_the_conduction_band_bottom_percent": {"V 3d": 64, "O 2p": 17, "Bi 6p": 15, "the rest": 4}, "shares_of_the_highest_filled_state_percent": {"O 2p": 76, "Bi 6s": 17, "Bi 6p": 4, "V 3d": 1, "Ca 3d": 1, "the rest": 2}, "shares_of_the_lowest_empty_state_percent": {"V 3d": 64, "Bi 6p": 19, "O 2p": 12, "the rest": 5}}, "structure": {"cell": {"a": 7.069, "b": 7.882, "c": 9.441, "alpha": 106.35, "beta": 94.35, "gamma": 112.91}, "sites": [["Ca", "1a", 0, 0, 0], ["Bi", "2i", 0.1975, 0.7113, 0.6714], ["Bi", "2i", 0.3491, 0.1334, 0.5214], ["Bi", "2i", 0.4205, 0.7896, 0.0699], ["V", "2i", 0.0553, 0.2704, 0.7635], ["V", "2i", 0.3363, 0.3845, 0.2543], ["O", "2i", 0.0611, 0.8052, 0.4214], ["O", "2i", 0.0961, 0.2243, 0.2652], ["O", "2i", 0.1181, 0.8355, 0.1341], ["O", "2i", 0.1653, 0.5232, 0.8351], ["O", "2i", 0.2462, 0.1882, 0.7595], ["O", "2i", 0.3366, 0.9094, 0.8939], ["O", "2i", 0.3449, 0.2925, 0.0697], ["O", "2i", 0.3565, 0.6188, 0.3082], ["O", "2i", 0.4488, 0.9651, 0.6286], ["O", "2i", 0.4675, 0.6226, 0.6332]], "relaxed_in": "r²SCAN", "starting_structure": "a calculated one from the Materials Cloud three-dimensional crystals database, as copied in the data set Massive Atomic Diversity"}, "ground_state": {"method": "r²SCAN", "program": "our DFT code", "energy_above_hull_meV_per_atom": 0, "magnetic_order": "none"}, "notes_on_the_results": {"notes": ["The remaining notes are on the crystal's structure and ground state.", "The ground state's band edges weren't searched for again with spin–orbit coupling, so its gap with that may be too wide.", "Without spin–orbit coupling, a wide gap in r²SCAN of an oxide of Bi is typically within about 10% of the measured edge of absorption."]}, "run_times": {"this_property": ["Our DFT code, r²SCAN single point with density of states, 2 runs (31 atoms, 48 k-points, 504-point k-mesh for the density of states): 1.9 to 2.2 min each on 16 vCPUs (AMD EPYC).", "Of these, the runs added for the analysis of the shells (methods run: r²SCAN) used 35 vCPU-minutes.", "Of these, the runs added for the analysis of the band edges (methods run: r²SCAN) used 31 vCPU-minutes.", "A calculation may also rest on runs that weren't added for it."]}}